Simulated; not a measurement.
{"property": "adsorption energy", "adsorbate": "RuO4", "adsorbate_name": "ruthenium tetroxide", "adsorbate_formula": "O4Ru", "surface": "bare Cu(100)", "series": ["Adsorption of compounds of Ru on bare Cu(100), changing the ligands"], "definition": "The energy of the slab with one adsorbate, less those of the relaxed clean slab and the free adsorbate, so that a negative one means binding. It has no zero-point, thermal or spin–orbit term.", "method": "Plane-wave PAW DFT, with a dipole correction and Gaussian smearing of 0.2 eV, extrapolated to none. r²SCAN+rVV10 relaxed the slabs at a cutoff of 570 eV with a shifted 2×2 mesh, and their energies are single points with a shifted 4×4 mesh. rev-vdW-DF2 and vdW-DF2 each relaxed the lowest structure and its references again, with no search of its own (so a looser form may be lower in it) and with the slab scaled to its own lattice, at 510 eV (570 for vdW-DF2). The free adsorbate is in a box, at Γ with 0.01 eV of smearing. The DFT code's cutoffs are the middle of a smooth edge, and its single points have its search for lower electronic states. Its runs with the adsorbate are spin-polarised, with a free moment.", "slab": "The slab was cut from the bulk crystal, with 4 atomic layers. The lowest 2 are held at the bulk's places. Its cell has 64 Cu, and one adsorbate on one side, which is 0.99 per nm².", "search": "The learned potential PET-MAD with D3 and another learned potential proposed poses from 208 starts and 48 further moves. DFT took a few steps in 10 trials, and went on to relax 4. The search was for the whole molecule, and didn't look for its reactions, whose products may lie much lower. Starts were put in contact, so a barrier may lie between the gas and a structure here.", "known_errors": "Against 16 measured energies of NH₃ and small organic molecules on Cu, Ag, Au and Pt, r²SCAN+rVV10 failed our check. It missed them by 0.22 eV on average (31% of their mean), always binding too strongly, and changes between like cases by 0.22 eV (42%). The other methods' errors in the energies were 11% in rev-vdW-DF2, 34% in vdW-DF2 and 55% in RPBE (4 cases). None of those adsorbates had Ru. Against the RPA on its own structures, on Cu, Ru, Mo and TiN, r²SCAN+rVV10 bound molecules more strongly by 0.42 eV on average (44%, in 38 cases), and atoms and radicals by 0.45 eV (12%, in 17). rev-vdW-DF2 did so by 21% and 13%. In 70 random cases, two searches that were at least as thorough as this one differed by over 0.05 eV in five (by up to 1.2 eV, or about 50%), and in a sixth only one of them found a minimum with the molecule whole. So a lower structure is missed in a few per cent or more. In 25 cases, 1.3 to 2 times the area moved the energy by 0.02 eV on average (1%), and 0.19 at most. On ten metallic faces two more held layers moved CO's and O's energies by 0.06 eV on average (2%), and by 0.13 at most.", "adsorption_energy_eV": {"r²SCAN+rVV10": -3.67, "rev-vdW-DF2": -2.68, "vdW-DF2": -2.39}, "agreement": "The 3 functionals agree on the sign. They span 1.28 eV, or 35% of r²SCAN+rVV10's value.", "log10_of_the_desorption_rate_per_s": {"about": "Only an estimate, which takes the binding energy for the barrier. Its prefactor of 1e16 per second is assumed, and could be off by two or three powers of ten. Each 0.1 eV of error in the energy is about another, and r²SCAN+rVV10 mostly binds too strongly, so the true rate is probably higher, and may lie outside the range. A reaction may come first.", "150 °C": {"r²SCAN+rVV10": -28, "range_over_the_functionals": [-28, -12]}, "300 °C": {"r²SCAN+rVV10": -16, "range_over_the_functionals": [-16, -5]}}, "in_r²SCAN+rVV10": {"geometry": {"about": "A bond here is a distance within 0.4 Å of the sum of two covalent radii, or 0.3 Å with H.", "binding": "3 of its O are each bonded to 2 Cu of the surface.", "bonds_to_the_surface": {"adsorbate O (which had bonds to 1 Ru) to surface Cu": {"ang": [1.92, 1.92, 1.95, 1.95, 2.06, 2.06], "bond_index_ICOBI": [0.23, 0.23, 0.22, 0.22, 0.17, 0.17]}}, "height_of_its_lowest_O_over_the_outermost_Cu_ang": 1.3, "its_most_changed_bonds_free_and_adsorbed_ang": {"Ru–O": [[1.682, 1.946], [1.682, 1.896], [1.682, 1.896], [1.682, 1.662]]}, "largest_move_in_the_slab_but_for_H_ang": {"Cu": 0.15}, "shortest_distance_to_its_periodic_images_ang": 7.37}, "parts_of_the_energy_eV": {"straining_the_slab": 0.27, "straining_the_adsorbate": 3.5, "joining_the_two_in_those_shapes": -7.44}, "rVV10's_term_within_the_whole_eV": -0.44, "bader_charges_e": {"net_on_the_adsorbate's_atoms": -1.82, "at_its_closest_bonds_before_and_after": {"adsorbate O (which had bonds to 1 Ru)": [-0.61, -0.97], "surface Cu": [-0.02, 0.29]}}, "dipole_of_the_free_adsorbate_debye": 0.0, "work_function_clean_and_covered_eV": [4.66, 5.25], "d_band_centre_of_the_clean_site_from_the_fermi_level_eV": {"Cu": -2.5}, "moments_muB": {"free_adsorbate": 0.0, "clean_slab": 0.0, "slab_with_the_adsorbate": 0.85, "of_which_on_the_adsorbate_by_hirshfeld": 0.81}, "vibrations": {"about": "Harmonic and unscaled. The slab is fixed but for atoms bonded to the adsorbate (unless 6.5 or more times as heavy as their partner), so some modes are partly the slab's. The zero-point change is with all of it fixed. The adsorbed list has only modes with over 12% of their kinetic energy on the adsorbate. Modes against the surface are rough, and those under 100 cm⁻¹ aren't listed.", "free_per_cm": [987, 986, 986, 966, 363, 363, 363, 336, 336], "adsorbed_per_cm": [968, 584, 569, 490, 440, 434, 333, 271, 268, 222, 213, 201, 184, 183, 147, 146, 131, 112, 107, 104, 102], "change_of_zero_point_energy_on_adsorption_eV": -0.05}, "other_relaxed_structures": [{"binding": "2 of its O are each bonded to 1 Cu of the surface; 1 of its O is bonded to 2 Cu of the surface.", "closest_bonds": ["adsorbate O (which had bonds to 1 Ru) to surface Cu, 1.87 Å", "adsorbate O (which had bonds to 1 Ru) to surface Cu, 1.87 Å"], "spin": "Unlike the main structure, this one was calculated without spin, and wasn't tested for a magnetic state.", "energy_from_the_same_zero_eV": -3.47}, {"binding": "Its Ru is bonded to 1 Cu of the surface; 2 of its O are each bonded to 2 Cu of the surface; 1 of its O is bonded to 4 Cu of the surface.", "closest_bonds": ["adsorbate Ru (which had bonds to 4 O) to surface Cu, 2.51 Å", "adsorbate O (which had bonds to 1 Ru) to surface Cu, 1.88 Å"], "spin": "Unlike the main structure, this one was calculated without spin, and wasn't tested for a magnetic state.", "energy_from_the_same_zero_eV": -3.45}, {"binding": "1 of its O is bonded to 2 Cu of the surface; 2 of its O are each bonded to 4 Cu of the surface.", "closest_bonds": ["adsorbate O (which had bonds to 1 Ru) to surface Cu, 1.92 Å", "adsorbate O (which had bonds to 1 Ru) to surface Cu, 2.02 Å"], "spin": "Unlike the main structure, this one was calculated without spin, and wasn't tested for a magnetic state.", "energy_from_the_same_zero_eV": -3.42}], "structure": {"about": "In Å, from the slab's nearest atom, with z along the outward normal.", "cell_ang": [[10.07, 0.0, 0.0], [0.0, 10.07, 0.0], [0.0, 0.0, 22.0]], "adsorbate": ["Ru 1.36 0.20 2.44", "O 1.36 0.26 4.10", "O 2.71 1.17 1.53", "O 1.36 -1.42 1.36", "O 0.01 1.17 1.53"], "nearest_atoms_of_the_slab": ["Cu 0.00 0.00 0.00", "Cu 2.72 0.00 0.00", "Cu 2.64 2.59 0.19", "Cu 0.08 2.59 0.19", "Cu 2.63 -2.50 0.16", "Cu 0.09 -2.50 0.16", "Cu 1.36 -1.22 -1.73", "Cu 5.18 0.03 0.01", "Cu -2.46 0.03 0.01", "Cu 5.17 2.57 0.02", "Cu -2.45 2.57 0.02", "Cu 3.88 1.31 -1.71", "Cu -1.15 1.31 -1.71", "Cu 1.36 1.30 -1.70", "Cu 1.36 -3.72 -1.68"]}}, "as_the_other_functionals_relaxed_it": {"rev-vdW-DF2": {"lattice_longer_by_percent": 1.3, "bond_from_its_O_to_Cu_ang": 1.93}, "vdW-DF2": {"lattice_longer_by_percent": 5.4, "bond_from_its_O_to_Cu_ang": 1.98}}, "orbital_levels_from_the_vacuum_eV": {"about": "An empty level within 1.2 eV of the vacuum is left out.", "r²SCAN+rVV10": {"free_adsorbate": {"highest_filled": -9.23, "lowest_empty": -5.73}}}, "runs_below": "They are those on the slab with its adsorbate, and any that ran out of memory. The references' had like inputs, and are left out with their warnings. The first steps were stopped after six on purpose, which the DFT code can call a failure.", "run_times": ["relaxations with a learned potential, and not DFT (69 atoms): 7 s on one shared H100.", "search for poses with the learned potential PET-MAD-S 1.6.0 and D3 (69 atoms): 460 s on 16 vCPUs (Intel Xeon).", "r²SCAN+rVV10 first steps from several poses in the DFT code, 3 runs (69 atoms): 433 to 1,234 s each on 8 vCPUs (Intel Xeon).", "r²SCAN+rVV10 relaxation, 2 runs (69 atoms): 133 to 316 s each on 8 vCPUs (AMD EPYC).", "r²SCAN+rVV10 forces at displaced structures, for vibrations, in the DFT code, 2 runs (69 atoms): 6,796 to 7,262 s each on 8 vCPUs (AMD EPYC, Intel Xeon).", "r²SCAN+rVV10 single point, 4 runs (69 atoms): 318 to 3,614 s each on 16 vCPUs (AMD EPYC, Intel Xeon).", "run in the DFT code that needed more memory: 668 s on 16 vCPUs (AMD EPYC).", "r²SCAN+rVV10 single point (69 atoms): 593 s on 32 vCPUs (AMD EPYC).", "rev-vdW-DF2 relaxation (69 atoms): 274 s on 8 vCPUs (AMD EPYC).", "rev-vdW-DF2 single point (69 atoms): 70 s on 16 vCPUs (AMD EPYC).", "vdW-DF2 relaxation (69 atoms): 283 s on 8 vCPUs (AMD EPYC).", "vdW-DF2 single point (69 atoms): 434 s on 32 vCPUs (Intel Xeon)."]}